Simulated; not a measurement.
{"formula": "TaFeB2", "space_group": "Pnma", "property": "altermagnetism and spin splitting", "method": {"name": "r²SCAN", "program": "The DFT code and BoltzTraP2 26.3.1", "known_error": "Its classing of a given order agreed with a second analysis for all 137 antiferromagnets in our tests, and r²SCAN overstated the largest splitting by 40% in the one metal that we set against photoemission (Yang et al., arXiv:2405.12575)."}, "notes": ["The remaining notes are on the crystal's structure and ground state.", "r²SCAN can give a metal moments that are too large, or that the real one lacks, and can choose the wrong order."], "values": {"is_altermagnet": true, "largest_spin_moment_within_a_sphere_μB": 2.07, "wave_type": "d", "mean_splitting_in_the_top_1_eV_of_filled_states_eV": 0.082, "mean_splitting_in_the_bottom_1_eV_of_empty_states_eV": 0.07, "largest_splitting_in_those_filled_states_eV": 0.44, "largest_spin_polarisation_of_a_current_percent": 6, "is_clearly_below_other_sorts_of_order": null, "best_other_order_less_best_altermagnet_meV_per_magnetic_atom": 54}, "structure": {"cell": {"a": 6.132, "b": 3.062, "c": 8.246}, "sites": [["Ta", "4c", 0.1368, 0.25, 0.1343], ["Fe", "4c", 0.4909, 0.25, 0.8902], ["B", "4c", 0.1633, 0.25, 0.8305], ["B", "4c", 0.25, 0.25, 0.4239]], "relaxed_in": "r²SCAN", "starting_structure": "a calculated one from the Open Quantum Materials Database"}, "ground_state": {"method": "r²SCAN", "program": "dft", "energy_above_hull_meV_per_atom": 0, "magnetic_order": "antiferromagnetic"}, "notes_on_the_results": {"notes": ["In the calculated order, spins are parallel out to 3.06 Å, and opposed in all of the Fe–Fe pairs at 3.84 Å and in all at 4.91 Å. The real crystal's pattern can be another.", "It is an altermagnet, of d-wave type. No translation or inversion takes one spin's atoms to the other's, but a twofold screw rotation does. So the two spins' bands are split, with a sign that changes across two surfaces through Γ. Of the orders that were searched, the best that isn't an altermagnet lies 79 meV per Fe higher. That compares the best order of each sort on the structure and k-points of the search's rougher runs, and so leaves out what each gains by relaxing. An order that alternates from cell to cell is no altermagnet. For each of the 7 distinct ways to double the cell, the one that is most like this order was also run, with no atom moved from this order's own relaxed structure. The lowest of those, which alternates across the (001) planes, lies 54 meV per Fe higher. The energy that is given for the best other order counts the lowest of the doubled cells too.", "The splittings leave out spin–orbit coupling, and are between each band and the same band of the other spin at its k-point. A mean splitting is over a mesh of 1,009 k-points that is skewed to keep off the planes where symmetry allows no splitting. The largest splitting found in the top 1 eV of the filled states is 0.44 eV, between −1.22 and −0.78 eV from the Fermi level, at a point near k = (0.19, 0.28, 0.3). Bands are paired in order of energy, which understates a splitting where they cross. By BoltzTraP2, at 300 K and with one relaxation time for both spins, a current is polarised by up to 6%, one way roughly along [3 0 2] and the other way roughly along [3 0 −2]. Here k is in the reciprocal axes of the conventional cell."]}, "run_times": {"this_property": ["r²SCAN single point with band energies (16 atoms, 528 k-points, bands at 504 k-points, spin-polarised): 60 s on 16 vCPUs (Intel Xeon).", "BoltzTraP2, band interpolation and Boltzmann transport for one spin (16 atoms, 7 bands, 349 irreducible k-points): 4 s on 16 vCPUs (Intel Xeon).", "r²SCAN single point, 8 runs (spin-polarised): from 7 s (16 atoms, 288 k-points) to 81 s (32 atoms, 144 k-points) on 16 vCPUs, summing to 5.3 min.", "Together these used 1.7 vCPU-hours."]}}